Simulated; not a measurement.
{"formula": "Sb2O2(SO4)", "space_group": "P2_12_12", "property": "electric field gradients and quadrupole couplings", "method": {"name": "r²SCAN+rVV10", "program": "dft", "known_error": "In our tests on 74 crystals, 83 quadrupole couplings of various elements lay typically 10% from the measured ones, and within 25% four times in five, though small ones can be far off."}, "notes": ["The gradients are for atoms at rest. Vzz is the tensor's principal value of largest size. A coupling is the size of eQVzz/h, for the isotope's tabulated quadrupole moment Q (Stone, IAEA, INDC(NDS)-0833, 2021). A site's number counts its element's sites in the structure's order.", "Spin–orbit coupling is left out, which can move the gradients at and beside Sb. In our tests it moved some heavy elements' by next to nothing, and Bi's in Bi₂Se₃ by over half.", "The remaining notes are on the crystal's structure and ground state.", "The gap in r²SCAN+rVV10 is typically 20 to 30% too narrow, by our tests.", "With spin–orbit coupling a gap in r²SCAN+rVV10 is usually too narrow, so it needn't be nearer the real one than the gap without."], "values": {"sites": {"Sb": {"Vzz_1e21_V_per_m2": -45.8, "asymmetry": 0.76, "Vzz_axis": "at 45° to its shortest bond (to O)", "isotope": "121Sb", "quadrupole_coupling_size_MHz": 601, "highest_NQR_line_MHz": 166}, "S": {"Vzz_1e21_V_per_m2": -1.22, "asymmetry": 0.72, "isotope": "33S", "quadrupole_coupling_size_MHz": 2.04, "highest_NQR_line_MHz": 1.1}, "O1": {"Vzz_1e21_V_per_m2": 10.4, "asymmetry": 0.62, "isotope": "17O", "quadrupole_coupling_size_MHz": 6.44, "highest_NQR_line_MHz": 1.81}, "O2": {"Vzz_1e21_V_per_m2": 13.4, "asymmetry": 0.23, "isotope": "17O", "quadrupole_coupling_size_MHz": 8.32, "highest_NQR_line_MHz": 2.47}, "O3": {"Vzz_1e21_V_per_m2": 14.2, "asymmetry": 0.34, "isotope": "17O", "quadrupole_coupling_size_MHz": 8.76, "highest_NQR_line_MHz": 2.57}}}, "structure": {"cell": {"a": 4.993, "b": 10.84, "c": 4.956}, "sites": [["Sb", "4c", 0.1338, 0.3143, 0.2059], ["S", "2a", 0, 0, 0.191], ["O", "4c", 0.0073, 0.7497, 0.8648], ["O", "4c", 0.0433, 0.1089, 0.3636], ["O", "4c", 0.239, 0.9824, 0.0154]], "relaxed_in": "r²SCAN+rVV10", "starting_structure": "a guess, made by putting other elements into another crystal's structure, and relaxing or resizing it with learned potentials"}, "ground_state": {"method": "r²SCAN+rVV10", "program": "dft", "energy_above_hull_meV_per_atom": 0, "magnetic_order": "none"}, "notes_on_the_results": {"notes": ["By Löwdin's projections, Sb's p orbital along the axis of Vzz holds 0.82 electrons, and the two across it 0.48 each on average. These counts move charge from anions to cations, so they compare only between sites with like neighbours, and to about 0.03 electron. In our tests such counts followed large changes of a gradient, but not always those of about 10%."]}, "run_times": {"this_property": ["r²SCAN+rVV10 single point with electric field gradients (18 atoms, 168 k-points): 15 s on 16 vCPUs (AMD EPYC).", "r²SCAN+rVV10 single point (18 atoms, 168 k-points): 19 s on 16 vCPUs (AMD EPYC).", "Together these used 9.1 vCPU-minutes."]}}